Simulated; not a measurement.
{"step": "cyclo[C(CHCH)CHCHCHCH]* → cyclo[C(CHC)CHCHCHCH]* + H*", "face": "Ru(0001)", "about": "Part of a network of reactions for the thermal atomic layer deposition of Ru on itself. The slab was cut from the crystal at rev-vdW-DF2's lattice (a = 2.711, c = 4.276 Å), and is 6.4 Å thick, with its lowest 50% of atoms held. In rev-vdW-DF2's tests of this slab with Cl, CO and an adatom, a finer k-mesh than the energies' moved an energy of adsorption by up to 0.01 eV (0.5%), a wider cell (where the site was the same) by 0.01 eV (0.6%), and more held layers by 0.07 eV (3.3%), where the percentages are of those energies' mean size.", "method": "Plane-wave PAW DFT in our DFT code. rev-vdW-DF2 made the structures and vibrations, from starts that learned potentials proposed, and r²SCAN+rVV10, optB88-vdW and RPBE are single points on those structures. optB88-vdW is close kin to rev-vdW-DF2, so their agreement shows little, and RPBE has no dispersion, so it binds large fragments too weakly. A star marks what is adsorbed. Each fragment is alone in its cell on a clean face, where a film that grows is crowded and rough. Energies are electronic, with no zero-point energy unless they say so. The slab is Ru64, with its lowest 32 atoms held, in a cell of 1.02 nm² by 22.5 Å, with a dipole correction. Its k-mesh is 2×2 shifted for structures and 3×3 shifted for energies, which are extrapolated from a Gaussian smearing of 0.2 eV. Each energy had a search for lower electronic states. rev-vdW-DF2's also tested for a magnet, and the other methods have spin only where it found one. Wavenumbers are with the slab held still, so by the reduced mass the stretch of a bond to one of its atoms is too low, by up to about half where that atom is much the lighter. Reactants and products are each at their lowest found, and apart, from runs that aren't among those timed here. Atoms count as bonded within 1.22 times the sum of their covalent radii plus 0.1 Å, and hollows of different stacking aren't told apart.", "search": "The learned potential PET-MAD began 18 scans and 40 guesses with the bonds half made, and refined the lowest, which it also tried at 24 other places. Another learned potential climbed from 32 copies of the lowest tops. DFT tried 2 of the lowest paths, and a lower one may exist. Moves between sites and conformers are taken to be faster than the step. One calculator jumped between all these structures, which is the likely cause of any warning on its trajectory's energy.", "known_errors": ["Against 15 barriers of small molecules on Ru, Rh, Ir and NiAl, derived from measurements (three are those of functionals that match molecular beams, one of them RPBE), the mean absolute error was 0.41 eV (46% of the mean size) in rev-vdW-DF2, 0.50 (55%) in r²SCAN+rVV10, 0.35 (39%) in optB88-vdW and 0.16 (18%) in RPBE. On average rev-vdW-DF2 put the 7 from the gas 0.56 eV (77%) too low, the 5 splittings on the surface 0.29 eV (31%) too low and the 3 recombinations 0.28 eV (22%) too high. In rev-vdW-DF2, 29 differences between them of over 0.2 eV (0.87 on average) were 58% off, and 86% had the right sign. So rev-vdW-DF2 missed our pass mark (0.2 eV and 25%, with differences under 50% off and 85% right in sign). RPBE met it. Trends between faces are barely tested. No measured case had a halogen, a precursor or a large ligand, or was on Mo or a silicide.", "A random 162 steps were searched again on PET-MAD alone, about three times as hard and from another seed. In rev-vdW-DF2 its top was over 0.1 eV lower (about 14% of a typical barrier) in 24, and that much higher in 11. Only 10 of the lower ones were converged saddles that lead to the products, and those were at most 0.5 eV lower.", "As a test of the program alone, VASP made r²SCAN+rVV10 single points on the same structures for 1099 steps of smaller fragments without spin. Its barriers differed from our DFT code's by a mean 0.004 eV (0.6% of their mean size), and by at most 0.03."], "outcome": "The top is a saddle that was converged on DFT's forces, with a negative curvature along its mode. DFT relaxations from its two sides gave the structures before and after it. Those could stop at 0.05 eV/Å, so either may be a shelf and no true minimum.", "top_above_the_reactants_eV": {"rev-vdW-DF2": 0.36, "r²SCAN+rVV10": 0.35, "optB88-vdW": 0.4, "RPBE": 0.38, "range": "0.05 eV, 13% of their mean size (0.05 eV without RPBE)"}, "reaction_energy_eV": {"rev-vdW-DF2": -0.24, "r²SCAN+rVV10": -0.29, "optB88-vdW": -0.18, "RPBE": -0.21, "range": "0.11 eV, 48% of their mean size (0.11 eV without RPBE)", "signs": "agree"}, "rates": {"about": "By transition-state theory, at kT/h over the highest in free energy of the top and the two sides, with no tunnelling, diffusion or count of equivalent paths. Where two fragments meet, a constant is per site, and is to be multiplied by both coverages. The adsorbate's atoms vibrate harmonically on a rigid slab, with imaginary modes and those under 50 cm⁻¹ raised to that, which understates the entropy of what is loosely bound.", "°C": [200, 300, 400], "forward": {"rev-vdW-DF2_zero_point_change_to_the_top_eV": -0.12, "rev-vdW-DF2_prefactor_over_the_top_at_300_°C_per_s": "1.1e+13", "log10_rate_constant_per_s": {"rev-vdW-DF2": [10.5, 11.0, 11.4], "r²SCAN+rVV10": [10.5, 11.0, 11.4], "optB88-vdW": [10.0, 10.6, 11.0], "RPBE": [10.2, 10.8, 11.2], "range": [0.5, 0.4, 0.4], "range_without_RPBE": [0.5, 0.4, 0.4]}}, "backward": {"rev-vdW-DF2_zero_point_change_to_the_top_eV": -0.02, "rev-vdW-DF2_prefactor_over_the_top_at_300_°C_per_s": "1.1e+13", "log10_rate_constant_per_s": {"rev-vdW-DF2": [6.9, 8.0, 8.8], "r²SCAN+rVV10": [6.4, 7.6, 8.4], "optB88-vdW": [7.0, 8.1, 8.9], "RPBE": [6.9, 8.0, 8.8], "range": [0.6, 0.5, 0.5], "range_without_RPBE": [0.6, 0.5, 0.5]}}}, "in_rev-vdW-DF2": {"apart": {"cyclo[C(CHCH)CHCHCHCH]*": "C to 3 Ru; C to 1 Ru (×6)", "cyclo[C(CHC)CHCHCHCH]*": "C to 3 Ru; C to 1 Ru (×5)", "H*": "H to 3 Ru"}, "along_the_path": {"before": {"eV_against_the_top_on_the_structures_mesh": -0.37, "parting_C1–H2_Å": 1.14, "bonded": "C to 3 Ru; C to 1 Ru (×6)"}, "top": {"eV_against_the_top_on_the_structures_mesh": 0.0, "parting_C1–H2_Å": 1.61, "bonded": "C to 3 Ru; H to 1 Ru; C to 1 Ru (×4)"}, "after": {"eV_against_the_top_on_the_structures_mesh": -0.56, "parting_C1–H2_Å": 3.22, "bonded": "C to 3 Ru; H to 3 Ru; C to 1 Ru (×4)"}}, "at_the_top": {"bonds_to_the_slab_Å": {"C1–Ru(s)": [2.02, 2.07, 2.09], "H2–Ru(s)": [1.68], "C3–Ru(s)": [2.17], "C6–Ru(s)": [2.15], "C8–Ru(s)": [2.33], "C12–Ru(s)": [2.19]}, "own_bonds_Å": {"C1–C3": 1.45, "C3–C5": 1.46, "C5–C6": 1.46, "C6–C8": 1.48, "C8–C10": 1.44, "C5–C12": 1.47, "C10–C12": 1.45}, "bader_charge_e": -0.83, "bader_charges_e": {"C1": -0.43, "C3": -0.09, "C5": -0.06, "C6": -0.13, "C8": -0.13, "C10": -0.11, "C12": -0.13}, "work_function_eV": {"clean": 5.3, "with_it": 4.39}, "d_band_centre_of_the_bonded_atoms_when_clean_eV": -1.46, "largest_move_of_a_slab_atom_Å": 0.13, "wavenumbers_cm-1": "809i 71 133 192 232 333 351 392 446 482 515 548 575 612 687 721 731 763 768 794 855 880 947 978 1024 1112 1134 1177 1250 1270 1317 1317 1364 1787 3024 3076 3080 3089 3103", "structure_Å": "C1 0.00 0.00 1.35; H2 -1.32 -0.81 1.80; C3 1.09 -0.55 2.12; H4 0.94 -1.45 2.73; C5 2.42 0.05 2.12; C6 2.80 1.46 2.11; H7 2.16 2.22 2.56; C8 4.28 1.53 2.17; H9 4.80 2.38 2.63; C10 4.78 0.18 2.23; H11 5.77 -0.08 2.59; C12 3.66 -0.74 2.19; H13 3.70 -1.74 2.63; Ru(s) -1.43 -0.87 0.13; Ru(s) 1.31 -0.90 0.00; Ru(s) -0.08 1.56 0.07; Ru(s) 2.64 1.52 -0.03; Ru(s) 5.32 1.47 0.09; Ru(s) 4.01 -0.90 0.04"}}, "run_times": ["a search for a fragment's poses with the learned potential PET-MAD (77 atoms): 285 s on 16 vCPUs (AMD EPYC).", "a search for a step's saddles with the learned potential PET-MAD (77 atoms): 529 s on 16 vCPUs (AMD EPYC).", "rev-vdW-DF2 search for a saddle and its ends in our DFT code, with the learned potential PET-MAD choosing the steps (77 atoms): 382 s on 16 vCPUs (AMD EPYC).", "rev-vdW-DF2 relaxation of a slab in our DFT code (64 atoms): 29 s on 16 vCPUs (AMD EPYC).", "rev-vdW-DF2 single point on a slab in our DFT code, with a search for lower electronic states, 3 runs (64 to 77 atoms): 16 to 310 s each on 16 vCPUs (AMD EPYC).", "r²SCAN+rVV10 single point on a slab in our DFT code, with a search for lower electronic states, 2 runs (64 to 77 atoms): 119 to 130 s each on 16 vCPUs (AMD EPYC).", "optB88-vdW single point on a slab in our DFT code, with a search for lower electronic states, 2 runs (64 to 77 atoms): 32 to 53 s each on 16 vCPUs (AMD EPYC).", "RPBE single point on a slab in our DFT code, with a search for lower electronic states, 2 runs (64 to 77 atoms): 24 to 33 s each on 16 vCPUs (AMD EPYC).", "searches for saddles and their ends with a learned potential, and not DFT (77 atoms): 14 s on one shared H100.", "rev-vdW-DF2 force constants of an adsorbate by finite differences in our DFT code, 3 runs (77 atoms): 263 to 370 s each on 16 vCPUs (AMD EPYC)."]}